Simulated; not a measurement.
{"formula": "LaAuSi", "space_group": "P6_3/mmc", "property": "band gap", "method": {"name": "HSE06, without phonons or spin–orbit coupling", "program": "dft", "known_error": "In our tests HSE06 closed several narrow gaps, of up to 0.3 eV, and an optical one of 0.75 eV. A zero can also be false where the real crystal has a lower symmetry."}, "structure": {"cell": {"a": 4.372, "c": 8.481}, "sites": [["La", "2a", 0, 0, 0], ["Au", "2c", "1/3", "2/3", 0.25], ["Si", "2d", "1/3", "2/3", 0.75]], "relaxed_in": "r²SCAN", "starting_structure": "a calculated one, made by putting other elements into a structure from the Materials Project or the Crystallography Open Database and relaxing it with the learned potential PET-OMat"}, "values": {"band_gap_eV": 0.0, "band_gap_with_spin_orbit_eV": null}, "ground_state": {"method": "r²SCAN", "program": "dft", "energy_above_hull_meV_per_atom": 0, "band_gap_eV": 0.0, "band_gap_with_spin_orbit_eV": 0.0, "magnetic_order": "none"}, "notes_on_the_results": {"notes": ["HSE06 with spin–orbit coupling wasn't run, since so plain a metal would have no gap with it either."]}, "run_times": {"this_property": ["HSE06 single point with band energies (6 atoms, 144 k-points, bands at 1 k-point): 23 s on 16 vCPUs (AMD EPYC)."]}}